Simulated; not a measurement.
{"formula": "Na3YI6", "space_group": "C2", "property": "relaxed structure and formation energy", "method": {"name": "r²SCAN+rVV10", "program": "our DFT code"}, "notes": ["A learned potential took the relaxation's first steps, and DFT finished it. No distortion of lower symmetry was looked for, except any that an order of spins or orbitals brings, so the crystal may be unstable against one.", "The values with spin–orbit coupling rest on a further run, with no atom moved. All the others leave it out. In our tests on six compounds, our DFT code and VASP differed by 0.01 eV per atom on average in the coupling's effect on the formation energy.", "The hull is built from a list of measured and predicted phases of these elements, in the same method. Most of those were relaxed by a learned potential and then loosely by DFT, which in a few left the potential's cell as it was.", "In our tests the cohesive energies of 22 transition metals missed by 0.4 eV per atom on average, and a compound carries its elements' errors in proportion.", "A label such as Na1 counts that element's sites, in the structure's order.", "The formation energy is relative to bcc Na, hcp Y (ferromagnetic in r²SCAN+rVV10, unlike the real metal; the moments lower that metal by about 40 meV per Y atom) and solid I₂.", "The gap of a halide in r²SCAN+rVV10 is typically 25 to 35% too narrow, by our tests.", "With spin–orbit coupling a gap in r²SCAN+rVV10 is usually too narrow, so it needn't be nearer the real one than the gap without."], "values": {"formation_energy_eV_per_atom": -1.524, "energy_above_hull_meV_per_atom": 9, "cohesive_energy_eV_per_atom": 3.17, "band_gap_eV": 3.63, "gap_is_direct": false, "least_direct_gap_eV": 3.68, "density_g_per_cm3": 4.08, "volume_Å3_per_atom": 37.42, "magnetic_order": "none", "formation_energy_with_spin_orbit_eV_per_atom": -1.507, "band_gap_with_spin_orbit_eV": 3.3, "least_direct_gap_with_spin_orbit_eV": 3.52, "dimensions_of_bonding": 3, "is_polar": true, "nearest_neighbours_Å": {"Y–I": 3.04, "Na–I": 3.14}, "neighbours": {"Na1, Na2 and Na3": "6 I at 3.14 to 3.20 Å [NaI₆ octahedron, angles 85 to 92°]", "Y": "6 I at 3.04 Å [YI₆ octahedron]", "I1, I2 and I3": "1 Y at 3.04 Å and 3 Na at 3.14 to 3.20 Å"}, "lowest_mixture_of_other_formulas": [{"formula": "NaI", "space_group": "Fm-3m", "share_of_atoms": 0.6, "formation_energy_eV_per_atom": -1.472, "structure_is_from": "the Materials Project"}, {"formula": "YI3", "space_group": "R-3", "share_of_atoms": 0.4, "formation_energy_eV_per_atom": -1.624, "structure_is_from": "the Materials Project"}], "energy_above_that_mixture_meV_per_atom": 9}, "structure": {"cell": {"a": 7.752, "b": 13.359, "c": 7.692, "beta": 110.04}, "sites": [["Na", "2a", 0, 0, 0], ["Na", "2a", 0, 0.3352, 0], ["Na", "2b", 0, 0.8382, 0.5], ["Y", "2a", 0, 0.6671, 0], ["I", "4c", 0.2374, 0.6675, 0.7575], ["I", "4c", 0.2435, 0.8267, 0.2472], ["I", "4c", 0.2434, 0.508, 0.2468]], "relaxed_in": "r²SCAN+rVV10", "before_relaxation": {"source": "a guess, made by putting other elements into another crystal's structure, and relaxing or resizing it with learned potentials", "space_group": "C2", "cell": {"a": 7.845, "b": 13.407, "c": 7.84, "beta": 109.82}, "sites": [["Na", "2a", 0, 0, 0], ["Na", "2a", 0, 0.3331, 0], ["Na", "2b", 0, 0.8403, 0.5], ["Y", "2a", 0, 0.6657, 0], ["I", "4c", 0.2346, 0.6679, 0.7609], ["I", "4c", 0.2396, 0.8258, 0.2418], ["I", "4c", 0.2422, 0.5063, 0.2387]]}}, "notes_on_the_results": {"notes": ["Through their 6 I, Na1 and Na2 each share edges with 5 Na and 3 Y, and corners with 2 Na (Na–I–Na 175°). Through its 6 I, Na3 shares edges with 4 Na and 2 Y, and corners with 4 Na (Na–I–Na 175°) and 2 Y. Through its 6 I, Y shares edges with 8 Na, and corners with 2 Na.", "Another structure of this formula, one built by analogy in space group P2_1/c, lies 16 meV per atom above the crystal.", "The relaxed crystal is itself among the listed phases, one built by analogy with a form of Na₃GdI₆.", "No moments survive from a start with parallel spins.", "The band gap is indirect, from Γ to the zone-boundary point k = (0, 1, 0). The least direct gap lies at the zone-boundary point k = (0, 1, 0). Here k is in the reciprocal axes of the conventional cell."], "on_the_method": {"known_error": "On compounds with a large volume per atom in our tests, it missed measured formation enthalpies by 0.06 eV per atom and volumes by 1.7% on average. Its competing phases and elements may have used any of our builds. Put on one zero, their energies agreed within 0.13 meV per atom in nine of ten, but about one magnetic run in fifty ended in another state."}}, "run_times": {"relaxation_and_ground_state": ["The learned potential PET-MAD, first guess at the structure, which DFT may not use (10 atoms): 26 s on 4 vCPUs (AMD EPYC).", "Our DFT code, r²SCAN+rVV10 single point, 2 runs (10 atoms, 3×3×3 k-mesh): 12 s and 25 s (spin-polarised) on 4 vCPUs (Intel Xeon).", "Our DFT code, r²SCAN+rVV10 relaxation, 2 runs (10 atoms): 8 s (5×5×5 k-mesh, 2 steps) and 9 s (3×3×3 k-mesh, 6 steps) on 16 vCPUs (AMD EPYC).", "Our DFT code, r²SCAN+rVV10 single point with band energies, 2 runs (10 atoms, 3×3×3 k-mesh): 8 s (bands at 81 k-points) and 8 s (bands at 44 k-points) on 16 vCPUs (AMD EPYC).", "Our DFT code, r²SCAN+rVV10+SOC single point with band energies, 2 runs (10 atoms, 3×3×3 k-mesh): 10 s (bands at 9 k-points) and 12 s (with a search for the band edges over many further k-points) on 16 vCPUs (AMD EPYC).", "Together these used 19 vCPU-minutes."]}}